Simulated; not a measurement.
{"subject": "Diffusion of one Ti adatom on bare MgO(100)", "series": ["Adatoms on bare MgO(100), in which the adatom changes", "Ti adatoms on bare faces of compounds and semiconductors, in which the substrate changes"], "substrate": "The cell has Mg₄₈O₄₈ and one adatom, in 11.87 × 11.87 Å at 90°, and is 19.7 Å high. The slab was cut from the bulk crystal, with 3 planes, of which the lowest is held. Its back is bare. Its lattice constants are r²SCAN+rVV10's. The clean slab was relaxed in each semilocal method, also from one random shake, which found nothing lower by over 0.02 eV.", "method": {"r²SCAN+rVV10": "Plane-wave PAW in the DFT code, with a cutoff of 570 eV (the middle of a smooth one), 2 × 2 k-points shifted off Γ, Gaussian smearing of 0.01 eV extrapolated to zero, and a dipole correction. Spin is collinear, with a free moment. Each site and saddle is converged to 0.03 eV/Å on DFT's own forces, and each saddle's DFT curvature along its path is negative or nearly zero, unless a doubt says otherwise. Forces had an SCF tolerance of 1e-6 eV an atom, which is looser than the default. Each energy had the default, and the program's search for lower electronic states.", "rev-vdW-DF2": "Converged in the same way in the same cell, with a cutoff of 510 eV. Its points began at r²SCAN+rVV10's, and it had no search of its own for other sites or paths.", "PBEsol": "Converged in the same way in the same cell, with a cutoff of 510 eV. r²SCAN+rVV10's points didn't give its barriers, so it had a search of its own, from those paths.", "HSE06+D3(BJ)": "Single points on r²SCAN+rVV10's structures, at 510 eV, with the search for lower electronic states. D3 has its published weights, under which its coefficients can jump along a path, so the barriers are HSE06's without it. Only each route's highest saddle was repeated.", "search": "The learned potential PET-MAD-S v1.6.0, corrected to this case's 16 r²SCAN+rVV10 points, proposed the structures. From 6 unlike places it found 1 site and traced 1 path between sites. Exchange with the surface's atoms isn't covered. Every energy here is DFT's, but which sites a saddle joins, and the stability of each point in other directions, rest on that corrected potential. Routes that stop at a minimum beneath the surface weren't sought.", "left_out": "The energies have no zero-point or thermal part, and no spin–orbit coupling. The cell is neutral, and the surface has no defects but those named."}, "known_errors": ["Against 87 measured barriers on flat faces, mostly of metals, r²SCAN+rVV10's median error is 26% (0.08 eV), more often too high than too low, which misses our mark of 20%. Between cases that share an adatom or a substrate and differ by over 0.1 eV, it has the right order in 169 of 186 pairs, with a mean error of 47% of the mean difference. The measurements have errors too, and those of different laboratories sometimes differ severalfold. Only 9 of them aren't on metals (Ge(001), Si(001), TiO2(110), graphene), and there the median error is 31% (0.09 eV), or 26% in PBEsol.", "Against 26 measured adsorption energies of metal atoms, nearly all on metals, r²SCAN+rVV10's median error is 26% (0.53 eV; always guessing the measured median gives 15%), and it binds too strongly in 21. That misses our mark of 10%.", "A harder search from other starts, begun on another potential, was made for 19 random cases of this sort (4 slower ones, on the less symmetric faces above all, had not ended, and may do worse). It changed 1 of 18 barriers by over 0.03 eV (+0.12 eV), and 3 more had a value in only one of the searches. Rearranged structures are only met by chance, and it met one over 0.1 eV below the usual search's lowest in 4 of those cases. In one its lowest site was 0.1 eV (3%) lower.", "Thicker or wider slabs of this sort weren't tried with an adatom."], "meanings": "An adsorption energy is from the clean slab and the free atom, and is negative where the atom binds. A barrier for hopping is the highest saddle on the lowest route that was found from the adatom's lowest site to a copy of it, less that site's energy. A structure counts as rearranged, and not as a site, if an atom of the slab has left its place, or if the adatom lies over 2 Å below where it would touch the slab from above (by covalent radii).", "energies_eV": {"barrier for hopping, in the easiest direction": {"r²SCAN+rVV10": 0.625, "rev-vdW-DF2": 0.672, "PBEsol": 0.71, "HSE06": 0.646}, "adsorption energy": {"r²SCAN+rVV10": -1.529, "rev-vdW-DF2": -1.777, "PBEsol": -1.926, "HSE06+D3(BJ)": -1.774}}, "agreement_between_methods": ["The barrier for hopping spans 0.085 eV among these 4 methods, or 13% of their mean size.", "The adsorption energy spans 0.397 eV among these 4 methods, or 23% of their mean size.", "They agree on the sign of each energy that more than one of them gives."], "rates_per_second": {"about": "At 25, 100, 250 and 400 °C, for crossing one copy of that saddle from the site that its barrier counts from, by transition-state theory with no tunnelling or recrossing. Every method takes r²SCAN+rVV10's prefactors, which treat the adatom alone, on a held slab, as a quantum harmonic oscillator. The prefactors haven't been checked against measurements, and an error of 0.1 eV in a barrier changes a rate 49-fold at 25 °C and 5.6-fold at 400 °C.", "hopping, in the easiest direction": {"prefactor": "6.3e11, 6.2e11, 6.2e11, 6.2e11 (from vibrations of 0.8, 2.6 and 7.7 THz at the site, and 4.5 and 5.7 THz across the saddle)", "r²SCAN+rVV10": "1.7e1, 2.3e3, 5.9e5, 1.3e7", "rev-vdW-DF2": "2.7e0, 5.2e2, 2.1e5, 5.8e6", "PBEsol": "6.2e-1, 1.6e2, 9.0e4, 3.0e6", "HSE06": "7.5e0, 1.2e3, 3.7e5, 9.0e6", "fastest_over_slowest": "27, 14, 6.6, 4.3"}}, "routes_in_r²SCAN+rVV10": {"barrier for hopping, in the easiest direction": "Routes of this height span the whole plane. On the corrected potential one of them has 1 move, of 3.0 Å, and advances by (0.0, 3.0) Å."}, "sites_and_saddles_in_r²SCAN+rVV10": {"lowest site": {"nearest_neighbours_A": "1 O at 1.94, 1 Mg at 3.05, 1 Mg at 3.09, 1 Mg at 3.10", "height_over_the_clean_slab's_outermost_atom_A": 2.18, "most_displaced_atom_of_the_slab": "O, by 0.24 Å", "adatom's_Bader_charge_e": 0.05, "adatom's_Hirshfeld_moment_muB": 1.88, "cell's_moment_muB": 2.0, "highest_filled_and_lowest_empty_level_at_the_sampled_k_points_from_the_vacuum_eV": {"r²SCAN+rVV10": [-3.31, -1.78], "HSE06+D3(BJ)": [-3.42, -1.58]}, "atoms_around_the_adatom_A": "Ti 0.00 0.00 0.00; O -0.05 -0.04 -1.94; Mg 1.50 1.51 -2.18; Mg 1.50 -1.59 -2.18; Mg -1.60 1.50 -2.18; Mg -1.60 -1.59 -2.18; O 2.93 -0.04 -2.21; O -0.05 2.93 -2.21; O -0.05 -3.02 -2.21; O -3.02 -0.04 -2.21"}, "saddle of the hop": {"energy_over_the_lowest_site_eV": 0.625, "nearest_neighbours_A": "2 O at 2.31, 2 Mg at 2.66", "height_over_the_clean_slab's_outermost_atom_A": 2.0, "most_displaced_atom_of_the_slab": "O, by 0.18 Å", "adatom's_Bader_charge_e": 0.11, "adatom's_Hirshfeld_moment_muB": 1.82, "cell's_moment_muB": 2.0, "highest_filled_and_lowest_empty_level_at_the_sampled_k_points_from_the_vacuum_eV": {"r²SCAN+rVV10": [-3.18, -2.11], "HSE06+D3(BJ)": [-3.25, -1.82]}, "adatom's_rough_share_of_the_motion_along_the_path": 0.89, "atoms_around_the_adatom_A": "Ti 0.00 0.00 0.00; O -1.39 0.00 -1.84; O 1.39 0.00 -1.84; Mg 0.00 -1.63 -2.10; Mg 0.00 1.63 -2.10; Mg -2.97 -1.50 -1.99; Mg -2.97 1.51 -1.99; Mg 2.97 -1.51 -1.99; Mg 2.97 1.50 -1.99; O -1.50 -3.00 -2.05; O -1.50 3.00 -2.05; O 1.50 -3.00 -2.05; O 1.50 3.00 -2.05"}}, "in_the_other_searches": {"PBEsol": {"lowest site": {"nearest_neighbours_A": "1 O at 1.84", "size_of_the_adatom's_moment_muB": 1.81}, "saddle of the easiest hop": {"nearest_neighbours_A": "1 O at 2.20, 1 O at 2.21, 2 Mg at 2.61", "size_of_the_adatom's_moment_muB": 1.82}}}, "clean_surface": {"band_edges_on_a_Γ_centred_2x2_mesh_from_the_vacuum_eV": {"r²SCAN+rVV10": [-5.46, -1.36], "HSE06+D3(BJ)": [-6.11, -1.22]}, "the_same_at_the_k_points_of_the_adatom's_runs,_which_can_miss_the_edges": {"r²SCAN+rVV10": [-5.54, -1.15], "HSE06+D3(BJ)": [-6.19, -1.01]}}, "free_atom": {"moment_muB": {"r²SCAN+rVV10": 4.0, "rev-vdW-DF2": 3.5, "PBEsol": 4.0, "HSE06+D3(BJ)": 2.0}, "note": "Each is that method's lowest state, while the real atom has 2 unpaired electrons (by ASE's table)."}, "run_times": ["r²SCAN+rVV10 relaxation of a clean slab (96 atoms): 101 s on 16 vCPUs (AMD EPYC).", "search for sites and paths on the learned potential PET-MAD-S v1.6.0 (97 atoms): 110 s on 8 vCPUs (AMD EPYC).", "r²SCAN+rVV10 single points that steer the search in the DFT code, 4 runs (97 atoms): 564 to 1,398 s each on 16 vCPUs (Intel Xeon).", "search for sites and paths on the learned potential PET-MAD-S v1.6.0, corrected to the DFT points so far, 5 runs (97 atoms): 150 to 278 s each on 8 vCPUs (AMD EPYC).", "r²SCAN+rVV10 points that settle a minimum, and its search for lower states, in the DFT code (97 atoms): 1,276 s on 16 vCPUs (Intel Xeon).", "r²SCAN+rVV10 points that settle a saddle, and its search for lower states, in the DFT code (97 atoms): 2,689 s on 16 vCPUs (Intel Xeon).", "r²SCAN+rVV10 single point of a clean slab, with the search for lower states, in the DFT code (96 atoms): 78 s on 16 vCPUs (AMD EPYC).", "r²SCAN+rVV10 states of a free atom in the DFT code (1 atoms): 54 s on 8 vCPUs (AMD EPYC).", "r²SCAN+rVV10 single point of a clean slab, for its band edges, in the DFT code (96 atoms): 11 s on one H200.", "r²SCAN+rVV10 single points for the adatom's vibrations in the DFT code, 2 runs (97 atoms): 741 to 1,467 s each on 16 vCPUs (AMD EPYC, Intel Xeon).", "rev-vdW-DF2 relaxation of a clean slab, 2 runs (96 atoms): 23 to 86 s each on 16 vCPUs (AMD EPYC).", "rev-vdW-DF2 single point of a clean slab, with the search for lower states, in the DFT code (96 atoms): 56 s on 16 vCPUs (AMD EPYC).", "rev-vdW-DF2 states of a free atom in the DFT code (1 atoms): 124 s on 8 vCPUs (AMD EPYC).", "rev-vdW-DF2 points that settle a minimum, and its search for lower states, in the DFT code (97 atoms): 740 s on 16 vCPUs (Intel Xeon).", "rev-vdW-DF2 points that settle a saddle, and its search for lower states, in the DFT code (97 atoms): 496 s on 16 vCPUs (Intel Xeon).", "PBEsol relaxation of a clean slab, 2 runs (96 atoms): 11 to 59 s each on 16 vCPUs (AMD EPYC).", "PBEsol single point of a clean slab, with the search for lower states, in the DFT code (96 atoms): 64 s on 16 vCPUs (AMD EPYC).", "PBEsol states of a free atom in the DFT code (1 atoms): 69 s on 8 vCPUs (AMD EPYC).", "PBEsol points that settle a minimum, and its search for lower states, in the DFT code (97 atoms): 1,818 s on 16 vCPUs (Intel Xeon).", "PBEsol points that settle a saddle, and its search for lower states, in the DFT code, 2 runs (97 atoms): 320 to 805 s each on 16 vCPUs (AMD EPYC).", "PBEsol single points that steer the search in the DFT code (97 atoms): 88 s on 16 vCPUs (AMD EPYC).", "HSE06+D3(BJ) single point of a clean slab, with the search for lower states, in the DFT code (96 atoms): 37 s on one H200.", "HSE06+D3(BJ) states of a free atom in the DFT code (1 atoms): 41 s on 8 vCPUs (AMD EPYC).", "HSE06+D3(BJ) single point of a clean slab, for its band edges, in the DFT code (96 atoms): 11 s on one H200.", "HSE06+D3(BJ) single points, with the search for lower states, in the DFT code (97 atoms): 207 s on one H100."]}